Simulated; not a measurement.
{"formula": "Ca2Ge", "space_group": "Pnma", "property": "point defect", "of": {"defect": "C on Ge's site"}, "method": {"name": "DD-RSH-CAM supercell at one k-point, with the atoms held where r²SCAN left them after a search in PBEsol, and corrected for its size", "program": "VASP 6.6.1, with our DFT code for the band gap and the permittivities, and pydefect 0.10.1 for the correction", "known_error": "This sort of defect wasn't checked systematically, but donors' levels deeper than 0.1 eV were 0.4 eV from measured ones on average, and anion vacancies' 0.2 eV."}, "notes": ["Charges from +2 to −2 were calculated, in a supercell of 48 atoms whose images lie 11.8 Å apart. There, at one mean-value k-point, away from Γ, VASP relaxed 19 defect structures with PBEsol, and then, with r²SCAN, the best at each charge that the defect held. A relaxation stops, often at its first step in the second functional, once it is predicted to gain under 4 meV more in the first or 8 meV in the second, and that gain is counted. One that runs out of steps may have up to 50 meV left. The size correction (after Kumagai and Oba) uses a static permittivity of 23 to 27 by axis.", "An electron that might trap itself beside it wasn't sought. Only the nearest neighbours are listed, so longer bonds may be left out."], "caution": "Some of these results are doubtful; see the notes after them.", "structure": {"cell": {"a": 7.654, "b": 4.832, "c": 9.015}, "sites": [["Ca", "4c", 0.0188, 0.25, 0.1768], ["Ca", "4c", 0.1531, 0.25, 0.5757], ["Ge", "4c", 0.2536, 0.25, 0.8966]], "relaxed_in": "r²SCAN", "starting_structure": "a calculated one from the Materials Project"}, "values": {"host_band_gap_eV": 0.69, "stable_charges": [0], "transition_levels": []}, "ground_state": {"method": "r²SCAN", "program": "our DFT code", "energy_above_hull_meV_per_atom": 0, "magnetic_order": "none"}, "notes_on_the_results": {"notes": ["VASP then ran DD-RSH-CAM on one of the defect's structures and on the perfect cell, with the atoms held. Those are the states that were stable in r²SCAN or might become so, and the hybrid hasn't tested any other charge. The valence-band top is the perfect cell's highest level, moved by r²SCAN's step from its k-point to the true top, and the gap of 0.7 eV is DD-RSH-CAM's by our DFT code. DD-RSH-CAM's share of exact exchange falls from 100% at short range to 8% at long range, which is the inverse of the crystal's electronic permittivity, and is half way between at 0.4 Å.", "The defect is neutral at every Fermi level, with no level found in the gap. No positive state was found to be stable in the gap. No negative state was found to be stable in the gap.", "Counting from the valence-band top, the study from r²SCAN's energies, in HSE06's gap of 0.7 eV, has no level in the gap.", "At a charge of 0, it has 5 Ca at 2.55 to 2.64 Å, where Ge had 9 Ca at 2.99 to 3.58 Å (of which 4 Ca are now 3.60 to 3.99 Å away), and lies 0.4 Å off the site, and one Ca atom has moved 0.7 Å towards the defect's site.", "Another form of this crystal is 1 meV per atom lower, so this one may be unstable to a distortion that this supercell can't hold.", "The remaining notes are on the crystal's structure and ground state.", "At its size, the gap in r²SCAN is typically 20 to 40% too narrow, by our tests, and can be under half the real one."]}, "run_times": {"this_property": ["Our DFT code, r²SCAN DFPT permittivity and Born charges with their ground state (12 atoms, 120 k-points, further k-points of its own for the field's response): 92 s on 16 vCPUs (Intel Xeon).", "Our DFT code, RPA@r²SCAN dielectric matrix at one q-point with its ground state (12 atoms, 2 k-points, 1,391 empty bands, 150 eV screening cutoff): 53 s on 16 vCPUs (Intel Xeon).", "Our DFT code, DD-RSH-CAM single point (12 atoms, 54 k-points): 85 s on 16 vCPUs (Intel Xeon).", "Our DFT code, DD-RSH-CAM's screened stand-in single point with band energies (12 atoms, 54 k-points, bands at 3 k-points): 3.0 min on 16 vCPUs (AMD EPYC).", "Our DFT code, r²SCAN single point (12 atoms, 45 k-points): 9 s on 4 vCPUs (AMD EPYC).", "Our DFT code, HSE06 single point with band energies (12 atoms, 54 k-points, bands at 3 k-points): 2.9 min on 16 vCPUs (AMD EPYC).", "Our DFT code, r²SCAN single point with band energies (12 atoms, 72 k-points, bands at 4 k-points): 10 s on 4 vCPUs (AMD EPYC).", "Our DFT code, r²SCAN DFPT Γ-point phonons, permittivity and Born charges with their ground state (12 atoms, 120 k-points, further k-points of its own for the field's response): 1.8 min on 16 vCPUs (AMD EPYC).", "pydefect, finite-size charge corrections, 17 runs: 2 s each on 4 vCPUs (AMD EPYC), summing to 34 s.", "Its runs, timed or not, include those on the perfect crystal, and the semilocal search for the defect's structures."]}}